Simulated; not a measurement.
{"formula": "YAgSnSe3", "space_group": "Cmcm", "property": "Mössbauer parameters", "of": {"nucleus": "119Sn"}, "method": {"name": "r²SCAN", "program": "dft", "known_error": "In our tests its isomer shifts missed 27 measured ones by 0.12 mm/s on average, and its splittings were typically a quarter off, and too large for tin(II)."}, "notes": ["The parameters are for atoms at rest. Velocities are for the γ ray of 23.87 keV. The splitting has the sign of eQVzz, for the excited level's tabulated quadrupole moment Q of −132 mb (Stone, IAEA, INDC(NDS)-0833, 2021).", "The isomer shift is against CaSnO₃ or SnO₂, from the density at the nucleus by a straight line that is fitted to the measured shifts of 27 sites. How well it ranks similar crystals hasn't been tested.", "Spin–orbit coupling is left out, which can move the gradients at and beside Sn. In our tests it moved some heavy elements' by next to nothing, and Bi's in Bi₂Se₃ by over half.", "The remaining notes are on the crystal's structure and ground state.", "r²SCAN puts Cu's and Ag's filled d levels too high, so such a compound's gap is typically 0.6 to 1.1 eV too narrow, and can close."], "values": {"sites": {"Sn": {"isomer_shift_mm_per_s": 3.95, "quadrupole_splitting_mm_per_s": -0.56, "Vzz_1e21_V_per_m2": 6.67, "asymmetry": 0.36, "Vzz_axis": "along c"}}}, "structure": {"cell": {"a": 4.114, "b": 13.544, "c": 10.736}, "sites": [["Ag", "4c", 0, 0.4705, 0.25], ["Y", "4a", 0, 0, 0], ["Sn", "4c", 0, 0.7569, 0.25], ["Se", "4c", 0, 0.0962, 0.25], ["Se", "8f", 0, 0.3569, 0.0562]], "relaxed_in": "r²SCAN", "starting_structure": "a calculated one from the Open Quantum Materials Database"}, "ground_state": {"method": "r²SCAN", "program": "dft", "energy_above_hull_meV_per_atom": 91, "magnetic_order": "none"}, "notes_on_the_results": {"notes": ["By Löwdin's projections, Sn's valence shell holds 1.94 s and 1.54 p electrons, of which the p orbital along the axis of Vzz holds 0.46 electrons, and the two across it 0.54 each on average. These counts move charge from anions to cations, so they compare only between sites with like neighbours, and to about 0.03 electron. In our tests an imbalance of under 0.2 electron followed the gradient poorly. In a few test crystals an s electron was worth about +3.6 mm/s of shift, and a p electron −0.4."]}, "run_times": {"this_property": ["r²SCAN single point with electric field gradients (12 atoms, 144 k-points): 21 s on 4 vCPUs (AMD EPYC).", "r²SCAN single point (12 atoms, 144 k-points): 31 s on 4 vCPUs (AMD EPYC).", "Together these used 3.5 vCPU-minutes."]}}